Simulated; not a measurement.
{"material": "amorphous Mg₀.₆Ti₀.₄O₁.₄ on Si", "family": "amorphous insulators on silicon, germanium and other cubic channels", "design": {"channel": "Si", "host": "Mg", "guest": "Ti", "share": 0.4, "nitrogen": 0}, "what": "one periodic stack of amorphous Mg₀.₆Ti₀.₄O₁.₄ and Si(001), with two interfaces", "formula": "Mg33Ti22O93Si88", "method": "A stack is periodic, with two abrupt interfaces on Si(001), and has no native oxide, interlayer, hydrogen or fixed charge. The insulator has just enough extra anions to take the electrons of the faces' cut bonds. The insulator was melted and quenched between the faces by the learned potential PET-MAD, with every mass set to 25 u, under restraints that keep the channel whole, its back bonds free of anions, the anions apart and the film unpolarised. Then r²SCAN relaxed it for up to about eight steps at one k-point, with the channel's inner planes held, and lined up the two sides by the potentials at their atoms. The insulator's edges are medians over 6 cells of the glass alone, which PET-MAD quenched and r²SCAN relaxed. They are from PBE0 with 1/ε∞ of exact exchange, in one snapshot of PET-MAD's zero-point and 300 K vibrations. The channel's edges are HSE06's at r²SCAN's lattice, with the valence edge raised as spin–orbit coupling raises r²SCAN's. The code is our DFT code, but for the channel's lattice and spin–orbit shift and the glass's ε∞, which are VASP's.", "check_against_measurements": {"summary": "This method failed its check, against internal photoemission from one group on 12 channels and photoemission from seven groups on silicon. Between channels, a change in the insulator's conduction edge over the channel's valence edge was 0.68 eV off (root mean square), where 0.5 was allowed and predicting no change gives 0.70. A change of insulator was 0.69 eV off for electrons, against 0.64, and 0.87 for holes, against 0.92. Without silica, both were about twice as far off as predicting no change. Against internal photoemission, the conduction edges of insulators other than silica lay 0.5 eV too low on silicon, on average, and 0.5 eV too high on germanium. Barriers for holes were 0.7 eV too high on average, and Al₂O₃'s and HfO₂'s on silicon 0.9 to 2.3 eV too high. Nine of the alloy channels weren't compared, SiGe among them. The channel's gap, which the barrier for electrons subtracts, is unchecked, as are the density, the permittivity and the bonds.", "properties": {}}, "caveats": ["The potential feels no long-range field, and it sets where the ions near the interface end up, and so the interface's dipole. Melting eight pairs again in r²SCAN moved their mean barriers by up to 0.7 eV, and the standard errors leave that out.", "A stack has a gap if r²SCAN gives it over 0.3 eV at its one k-point. The others are averaged in, and the mean is unsound if they are the majority.", "By our own rule, a cell is partly crystallised if its cations' strongest Bragg peak is over half a perfect crystal's. Glassy ones have 0.15 to 0.4 of it, and some lie between.", "The hybrid's gaps of these glasses can miss those of real films by about 2 eV either way. Silica's is 9.9 eV against a measured 8.9 (Afanas'ev and Stesmans, 2000)."], "against_photoemission": "This very pair wasn't compared. In the check's MgO on Si, the insulator's conduction edge over the channel's valence edge is 0.80 eV below one group's measured value, and the barrier for holes is 0.31 eV above what follows from that group's gap of the insulator. This design may miss by another amount.", "this_stack": {"electron_barrier_ev": 1.138, "hole_barrier_ev": 3.602, "r2scan_gap_at_one_k_point_ev": 0.847}, "mean_of_all_stacks": {"electron_barrier_ev": 1.045, "hole_barrier_ev": 3.691, "percent_with_a_gap": 90.0}, "partly_crystallised": false, "strongest_bragg_peak_of_the_cations": 0.215, "mean_atom_of_the_channel_faces": {"bonds_to_insulator_anions": 2.0, "bonds_to_insulator_cations": 0.0, "bonds_along_the_face": 0.0, "share_with_under_four_bonds": 0.0}, "largest_force_left_ev_angstrom": 0.112, "quench_ps": 14.1, "structure_from_learned_potential": {"lattice_angstrom": [[10.88, 0.0, 0.0], [0.0, 10.88, 0.0], [0.0, 0.0, 31.063]], "sites_fractional": [["Si", 0.985, 0.966, 0.4443], ["Si", 0.2848, 0.2677, 0.4423], ["Si", 0.0237, 0.5315, 0.4438], ["Si", 0.243, 0.7286, 0.4426], ["Si", 0.5296, 0.0248, 0.4302], ["Si", 0.7363, 0.2248, 0.4401], ["Si", 0.4842, 0.4845, 0.4431], ["Si", 0.7642, 0.7747, 0.4346], ["Si", 0.1303, 0.3781, 0.4011], ["Si", 0.3836, 0.1374, 0.3919], ["Si", 0.1327, 0.8733, 0.398], ["Si", 0.3795, 0.6226, 0.3961], ["Si", 0.63, 0.3765, 0.3985], ["Si", 0.8852, 0.1199, 0.3984], ["Si", 0.6353, 0.8829, 0.3882], ["Si", 0.8804, 0.6277, 0.396], ["Si", 0.005, 0.2528, 0.3542], ["Si", 0.2523, 0.0029, 0.3523], ["Si", 0.0049, 0.7527, 0.3514], ["Si", 0.2503, 0.4992, 0.3521], ["Si", 0.5079, 0.2595, 0.3495], ["Si", 0.761, 0.0094, 0.3485], ["Si", 0.5013, 0.7508, 0.3507], ["Si", 0.7528, 0.5018, 0.3527], ["Si", 0.125, 0.125, 0.3065], ["Si", 0.375, 0.375, 0.3065], ["Si", 0.125, 0.625, 0.3065], ["Si", 0.375, 0.875, 0.3065], ["Si", 0.625, 0.125, 0.3065], ["Si", 0.875, 0.375, 0.3065], ["Si", 0.625, 0.625, 0.3065], ["Si", 0.875, 0.875, 0.3065], ["Si", 0.0, 0.0, 0.2627], ["Si", 0.25, 0.25, 0.2627], ["Si", 0.0, 0.5, 0.2627], ["Si", 0.25, 0.75, 0.2627], ["Si", 0.5, 0.0, 0.2627], ["Si", 0.75, 0.25, 0.2627], ["Si", 0.5, 0.5, 0.2627], ["Si", 0.75, 0.75, 0.2627], ["Si", 0.125, 0.375, 0.2189], ["Si", 0.375, 0.125, 0.2189], ["Si", 0.125, 0.875, 0.2189], ["Si", 0.375, 0.625, 0.2189], ["Si", 0.625, 0.375, 0.2189], ["Si", 0.875, 0.125, 0.2189], ["Si", 0.625, 0.875, 0.2189], ["Si", 0.875, 0.625, 0.2189], ["Si", 0.0, 0.25, 0.1751], ["Si", 0.25, 0.0, 0.1751], ["Si", 0.0, 0.75, 0.1751], ["Si", 0.25, 0.5, 0.1751], ["Si", 0.5, 0.25, 0.1751], ["Si", 0.75, 0.0, 0.1751], ["Si", 0.5, 0.75, 0.1751], ["Si", 0.75, 0.5, 0.1751], ["Si", 0.125, 0.125, 0.1313], ["Si", 0.375, 0.375, 0.1313], ["Si", 0.125, 0.625, 0.1313], ["Si", 0.375, 0.875, 0.1313], ["Si", 0.625, 0.125, 0.1313], ["Si", 0.875, 0.375, 0.1313], ["Si", 0.625, 0.625, 0.1313], ["Si", 0.875, 0.875, 0.1313], ["Si", 0.004, 0.9941, 0.0862], ["Si", 0.2452, 0.2523, 0.0895], ["Si", 0.9948, 0.5047, 0.0864], ["Si", 0.2485, 0.7518, 0.0845], ["Si", 0.4985, 0.999, 0.0863], ["Si", 0.7499, 0.2508, 0.0867], ["Si", 0.5023, 0.5011, 0.0871], ["Si", 0.7431, 0.7564, 0.0873], ["Si", 0.119, 0.3727, 0.045], ["Si", 0.3687, 0.1277, 0.0465], ["Si", 0.1256, 0.8732, 0.0362], ["Si", 0.377, 0.6243, 0.0423], ["Si", 0.6296, 0.3786, 0.0419], ["Si", 0.8729, 0.1193, 0.0448], ["Si", 0.6167, 0.874, 0.0393], ["Si", 0.8698, 0.6369, 0.0438], ["Si", 0.0182, 0.2227, 0.0024], ["Si", 0.2404, 0.0262, 0.9964], ["Si", 0.9629, 0.7765, 0.9944], ["Si", 0.2629, 0.4776, 0.0037], ["Si", 0.4724, 0.2735, 0.005], ["Si", 0.7573, 0.9901, 0.9979], ["Si", 0.5183, 0.7219, 0.9933], ["Si", 0.7374, 0.5258, 0.9984], ["Ti", 0.1544, 0.0183, 0.8363], ["Ti", 0.3355, 0.2703, 0.6756], ["O", 0.492, 0.2804, 0.6472], ["Ti", 0.0406, 0.7289, 0.8068], ["O", 0.6407, 0.8214, 0.6312], ["O", 0.5654, 0.3304, 0.5573], ["O", 0.2405, 0.7227, 0.9027], ["O", 0.6894, 0.2873, 0.8981], ["Ti", 0.3627, 0.0395, 0.7522], ["O", 0.0464, 0.3022, 0.7972], ["Ti", 0.9152, 0.1852, 0.8394], ["Mg", 0.3504, 0.8634, 0.9133], ["Ti", 0.5555, 0.9658, 0.5699], ["O", 0.6238, 0.6169, 0.9824], ["O", 0.4594, 0.6428, 0.6682], ["O", 0.0948, 0.8613, 0.8446], ["O", 0.0093, 0.0701, 0.8045], ["O", 0.2991, 0.2973, 0.5628], ["O", 0.9863, 0.656, 0.8661], ["O", 0.9408, 0.867, 0.5907], ["Mg", 0.1734, 0.1767, 0.5411], ["Mg", 0.7713, 0.6317, 0.7573], ["Ti", 0.8437, 0.5717, 0.6655], ["Mg", 0.6011, 0.3841, 0.6822], ["O", 0.6567, 0.261, 0.7234], ["O", 0.4558, 0.5261, 0.8846], ["O", 0.6936, 0.0062, 0.7143], ["O", 0.3047, 0.5409, 0.5611], ["Mg", 0.4921, 0.3111, 0.7645], ["Mg", 0.845, 0.3414, 0.9253], ["O", 0.4227, 0.1628, 0.7154], ["Ti", 0.4749, 0.0433, 0.8388], ["Mg", 0.053, 0.9611, 0.5503], ["O", 0.9674, 0.4988, 0.49], ["O", 0.2321, 0.0873, 0.7849], ["O", 0.5188, 0.5472, 0.4899], ["Ti", 0.6854, 0.4344, 0.583], ["Ti", 0.5824, 0.6725, 0.8935], ["Ti", 0.1474, 0.8638, 0.7074], ["Ti", 0.4199, 0.3781, 0.8581], ["O", 0.1394, 0.927, 0.6377], ["O", 0.0104, 0.1361, 0.5646], ["O", 0.0687, 0.9136, 0.9279], ["O", 0.3255, 0.9935, 0.8637], ["O", 0.8103, 0.4917, 0.9547], ["O", 0.7064, 0.0231, 0.5628], ["O", 0.5111, 0.7606, 0.8547], ["Mg", 0.6727, 0.8306, 0.6997], ["Ti", 0.5127, 0.5898, 0.7224], ["Mg", 0.4296, 0.4344, 0.5323], ["Ti", 0.211, 0.4233, 0.5857], ["Ti", 0.6029, 0.1606, 0.9138], ["Mg", 0.7587, 0.9392, 0.9], ["O", 0.1802, 0.2337, 0.7122], ["O", 0.129, 0.57, 0.8066], ["O", 0.8947, 0.7286, 0.7867], ["O", 0.9545, 0.2398, 0.9557], ["Mg", 0.478, 0.7607, 0.7937], ["O", 0.3125, 0.0111, 0.9508], ["O", 0.4568, 0.9476, 0.4667], ["Mg", 0.2845, 0.7181, 0.5501], ["Mg", 0.306, 0.9693, 0.6145], ["O", 0.2495, 0.1818, 0.4829], ["O", 0.7058, 0.5454, 0.8722], ["O", 0.6269, 0.1225, 0.4549], ["O", 0.1329, 0.6319, 0.4545], ["O", 0.496, 0.0331, 0.6213], ["O", 0.5156, 0.2071, 0.9608], ["O", 0.3021, 0.9372, 0.7106], ["O", 0.8075, 0.7078, 0.6956], ["O", 0.8174, 0.4691, 0.7936], ["O", 0.871, 0.8684, 0.4526], ["Mg", 0.7872, 0.9284, 0.6089], ["O", 0.7793, 0.2679, 0.488], ["Mg", 0.9768, 0.583, 0.5569], ["O", 0.8002, 0.2956, 0.5758], ["O", 0.7801, 0.2074, 0.8085], ["O", 0.1266, 0.1308, 0.8775], ["O", 0.4863, 0.0911, 0.5388], ["O", 0.1425, 0.7181, 0.672], ["Mg", 0.3403, 0.0318, 0.504], ["O", 0.3429, 0.3872, 0.803], ["O", 0.0208, 0.2521, 0.6445], ["O", 0.2377, 0.4196, 0.6463], ["Mg", 0.0764, 0.378, 0.6881], ["O", 0.288, 0.355, 0.8913], ["O", 0.8354, 0.0787, 0.6393], ["O", 0.568, 0.5758, 0.5814], ["O", 0.3142, 0.7574, 0.4883], ["O", 0.3742, 0.7937, 0.6013], ["O", 0.6746, 0.7318, 0.4732], ["Ti", 0.0823, 0.7693, 0.9025], ["O", 0.3687, 0.3741, 0.9905], ["Mg", 0.0143, 0.0825, 0.9253], ["O", 0.5765, 0.3768, 0.8194], ["O", 0.5066, 0.141, 0.7914], ["Ti", 0.9131, 0.1966, 0.6063], ["Mg", 0.2859, 0.544, 0.91], ["Ti", 0.0575, 0.7749, 0.6184], ["Mg", 0.6758, 0.125, 0.7645], ["Mg", 0.122, 0.1047, 0.6639], ["O", 0.9462, 0.6259, 0.6222], ["O", 0.4392, 0.4283, 0.7165], ["O", 0.0449, 0.996, 0.4893], ["O", 0.2009, 0.533, 0.9625], ["O", 0.3835, 0.3767, 0.4619], ["O", 0.722, 0.7636, 0.9056], ["O", 0.1141, 0.7163, 0.5679], ["O", 0.4784, 0.7573, 0.9438], ["Ti", 0.7272, 0.406, 0.84], ["Mg", 0.2674, 0.5836, 0.6768], ["O", 0.7073, 0.0453, 0.9516], ["O", 0.9014, 0.3517, 0.8654], ["O", 0.9178, 0.4641, 0.7005], ["O", 0.9249, 0.2089, 0.7309], ["O", 0.5537, 0.7998, 0.547], ["Ti", 0.2585, 0.5137, 0.7742], ["Mg", 0.654, 0.6384, 0.5264], ["O", 0.1317, 0.7943, 0.7594], ["O", 0.8623, 0.888, 0.9829], ["O", 0.1863, 0.4911, 0.7245], ["O", 0.237, 0.0054, 0.5545], ["O", 0.0408, 0.9998, 0.7107], ["O", 0.4602, 0.196, 0.876], ["Mg", 0.498, 0.7822, 0.4847], ["Mg", 0.6623, 0.1836, 0.53], ["Mg", 0.443, 0.2056, 0.5908], ["O", 0.285, 0.1558, 0.6382], ["O", 0.4374, 0.9307, 0.7898], ["Mg", 0.8904, 0.3695, 0.5234], ["O", 0.6073, 0.0157, 0.8732], ["Mg", 0.2926, 0.1658, 0.9054], ["O", 0.0556, 0.417, 0.5651], ["Mg", 0.8138, 0.3539, 0.7413], ["Mg", 0.8476, 0.6287, 0.9086], ["Ti", 0.0696, 0.1821, 0.7592], ["O", 0.1271, 0.125, 0.9839], ["Mg", 0.9899, 0.4619, 0.8244], ["O", 0.6639, 0.5154, 0.7217], ["Mg", 0.5755, 0.1203, 0.6769], ["Ti", 0.5173, 0.7152, 0.6129], ["O", 0.9802, 0.7, 0.9498], ["O", 0.3833, 0.6295, 0.7648], ["Mg", 0.8682, 0.0608, 0.7006], ["O", 0.8754, 0.0771, 0.8821], ["O", 0.7187, 0.463, 0.6398], ["O", 0.6004, 0.7295, 0.7481], ["O", 0.7887, 0.5257, 0.5479]]}, "structure_after_r2scan": {"lattice_angstrom": [[10.88, 0.0, 0.0], [0.0, 10.88, 0.0], [0.0, 0.0, 31.063]], "sites_fractional": [["Si", 0.9803, 0.9661, 0.4442], ["Si", 0.2806, 0.2619, 0.4399], ["Si", 0.0189, 0.5282, 0.4428], ["Si", 0.2372, 0.7245, 0.4414], ["Si", 0.5261, 0.0201, 0.4292], ["Si", 0.7302, 0.2213, 0.4388], ["Si", 0.4782, 0.4804, 0.4417], ["Si", 0.7619, 0.7731, 0.435], ["Si", 0.1262, 0.3748, 0.4008], ["Si", 0.3816, 0.1334, 0.3908], ["Si", 0.1289, 0.8728, 0.3985], ["Si", 0.376, 0.6207, 0.3954], ["Si", 0.6271, 0.375, 0.3982], ["Si", 0.8816, 0.1184, 0.3985], ["Si", 0.634, 0.8799, 0.3879], ["Si", 0.8771, 0.6265, 0.3961], ["Si", 0.002, 0.2505, 0.3536], ["Si", 0.2496, 0.0, 0.3518], ["Si", 0.0029, 0.7512, 0.3514], ["Si", 0.2473, 0.4964, 0.3517], ["Si", 0.5062, 0.2574, 0.3491], ["Si", 0.7592, 0.0073, 0.3483], ["Si", 0.4998, 0.7489, 0.3504], ["Si", 0.7513, 0.5007, 0.3522], ["Si", 0.125, 0.125, 0.3065], ["Si", 0.375, 0.375, 0.3065], ["Si", 0.125, 0.625, 0.3065], ["Si", 0.375, 0.875, 0.3065], ["Si", 0.625, 0.125, 0.3065], ["Si", 0.875, 0.375, 0.3065], ["Si", 0.625, 0.625, 0.3065], ["Si", 0.875, 0.875, 0.3065], ["Si", 0.0, 0.0, 0.2627], ["Si", 0.25, 0.25, 0.2627], ["Si", 0.0, 0.5, 0.2627], ["Si", 0.25, 0.75, 0.2627], ["Si", 0.5, 0.0, 0.2627], ["Si", 0.75, 0.25, 0.2627], ["Si", 0.5, 0.5, 0.2627], ["Si", 0.75, 0.75, 0.2627], ["Si", 0.125, 0.375, 0.2189], ["Si", 0.375, 0.125, 0.2189], ["Si", 0.125, 0.875, 0.2189], ["Si", 0.375, 0.625, 0.2189], ["Si", 0.625, 0.375, 0.2189], ["Si", 0.875, 0.125, 0.2189], ["Si", 0.625, 0.875, 0.2189], ["Si", 0.875, 0.625, 0.2189], ["Si", 0.0, 0.25, 0.1751], ["Si", 0.25, 0.0, 0.1751], ["Si", 0.0, 0.75, 0.1751], ["Si", 0.25, 0.5, 0.1751], ["Si", 0.5, 0.25, 0.1751], ["Si", 0.75, 0.0, 0.1751], ["Si", 0.5, 0.75, 0.1751], ["Si", 0.75, 0.5, 0.1751], ["Si", 0.125, 0.125, 0.1313], ["Si", 0.375, 0.375, 0.1313], ["Si", 0.125, 0.625, 0.1313], ["Si", 0.375, 0.875, 0.1313], ["Si", 0.625, 0.125, 0.1313], ["Si", 0.875, 0.375, 0.1313], ["Si", 0.625, 0.625, 0.1313], ["Si", 0.875, 0.875, 0.1313], ["Si", 0.0032, 0.9943, 0.086], ["Si", 0.2445, 0.2521, 0.0892], ["Si", 0.9951, 0.504, 0.0863], ["Si", 0.2486, 0.7513, 0.0847], ["Si", 0.4987, 0.9984, 0.0862], ["Si", 0.7497, 0.2506, 0.0869], ["Si", 0.5023, 0.5012, 0.0869], ["Si", 0.7436, 0.7551, 0.0869], ["Si", 0.1172, 0.3716, 0.0442], ["Si", 0.369, 0.1276, 0.0465], ["Si", 0.125, 0.872, 0.036], ["Si", 0.3752, 0.6232, 0.0421], ["Si", 0.6291, 0.3773, 0.0416], ["Si", 0.8709, 0.119, 0.0445], ["Si", 0.6157, 0.872, 0.0386], ["Si", 0.8695, 0.6349, 0.0429], ["Si", 0.0161, 0.2206, 0.0019], ["Si", 0.2396, 0.0266, 0.9972], ["Si", 0.9619, 0.776, 0.9941], ["Si", 0.2619, 0.4765, 0.0034], ["Si", 0.4706, 0.2739, 0.005], ["Si", 0.7571, 0.9876, 0.9979], ["Si", 0.5166, 0.7188, 0.9933], ["Si", 0.7357, 0.5242, 0.9982], ["Ti", 0.1454, 0.0116, 0.836], ["Ti", 0.3227, 0.2559, 0.6742], ["O", 0.4801, 0.2671, 0.646], ["Ti", 0.0313, 0.7188, 0.8055], ["O", 0.6308, 0.8111, 0.6312], ["O", 0.5524, 0.3236, 0.5561], ["O", 0.2377, 0.7155, 0.8998], ["O", 0.6846, 0.2796, 0.8971], ["Ti", 0.3529, 0.0267, 0.7518], ["O", 0.0424, 0.297, 0.7933], ["Ti", 0.9048, 0.1727, 0.8397], ["Mg", 0.3393, 0.8598, 0.9151], ["Ti", 0.5445, 0.9602, 0.5671], ["O", 0.622, 0.6142, 0.9814], ["O", 0.45, 0.6319, 0.6674], ["O", 0.0871, 0.8533, 0.8422], ["O", 0.0001, 0.0626, 0.8041], ["O", 0.2834, 0.2823, 0.5599], ["O", 0.9809, 0.6496, 0.8652], ["O", 0.9265, 0.852, 0.5904], ["Mg", 0.1573, 0.1604, 0.5362], ["Mg", 0.7622, 0.6202, 0.7557], ["Ti", 0.8348, 0.5591, 0.6643], ["Mg", 0.5887, 0.3733, 0.6808], ["O", 0.6444, 0.2501, 0.7225], ["O", 0.4512, 0.5187, 0.8834], ["O", 0.6819, 0.9946, 0.7133], ["O", 0.2907, 0.5262, 0.5581], ["Mg", 0.4838, 0.3015, 0.7637], ["Mg", 0.8396, 0.3359, 0.9249], ["O", 0.4098, 0.1501, 0.7142], ["Ti", 0.4659, 0.0365, 0.8388], ["Mg", 0.0444, 0.9461, 0.5502], ["O", 0.9614, 0.4957, 0.4894], ["O", 0.2217, 0.0764, 0.784], ["O", 0.5101, 0.5424, 0.4891], ["Ti", 0.6742, 0.4251, 0.5818], ["Ti", 0.5777, 0.6648, 0.8935], ["Ti", 0.1384, 0.8516, 0.7056], ["Ti", 0.4142, 0.3713, 0.857], ["O", 0.1275, 0.9159, 0.6348], ["O", 0.0018, 0.1207, 0.5667], ["O", 0.0776, 0.9102, 0.9246], ["O", 0.3168, 0.9873, 0.8635], ["O", 0.8071, 0.4875, 0.9541], ["O", 0.6965, 0.0161, 0.5613], ["O", 0.512, 0.7494, 0.8531], ["Mg", 0.6632, 0.818, 0.6986], ["Ti", 0.5032, 0.5789, 0.7216], ["Mg", 0.4146, 0.4195, 0.5282], ["Ti", 0.1984, 0.4086, 0.5834], ["Ti", 0.596, 0.1545, 0.9138], ["Mg", 0.7486, 0.9316, 0.9006], ["O", 0.1683, 0.2232, 0.7101], ["O", 0.1196, 0.5603, 0.8046], ["O", 0.885, 0.7176, 0.7857], ["O", 0.9511, 0.2351, 0.955], ["Mg", 0.4701, 0.7504, 0.7929], ["O", 0.3101, 0.0108, 0.951], ["O", 0.4549, 0.9407, 0.4657], ["Mg", 0.2739, 0.7047, 0.5482], ["Mg", 0.2945, 0.9553, 0.6121], ["O", 0.2438, 0.1735, 0.48], ["O", 0.7021, 0.5366, 0.8717], ["O", 0.6218, 0.1188, 0.454], ["O", 0.128, 0.628, 0.4543], ["O", 0.4844, 0.0218, 0.619], ["O", 0.5131, 0.207, 0.9603], ["O", 0.293, 0.9244, 0.7098], ["O", 0.7992, 0.6957, 0.694], ["O", 0.8094, 0.4571, 0.7923], ["O", 0.8679, 0.8669, 0.4535], ["Mg", 0.7743, 0.9198, 0.6077], ["O", 0.7724, 0.2634, 0.4869], ["Mg", 0.9688, 0.5742, 0.5547], ["O", 0.7878, 0.2849, 0.574], ["O", 0.7695, 0.1915, 0.8089], ["O", 0.1186, 0.127, 0.8766], ["O", 0.4766, 0.0864, 0.5367], ["O", 0.1366, 0.7071, 0.67], ["Mg", 0.3318, 0.0213, 0.5012], ["O", 0.3356, 0.3792, 0.8021], ["O", 0.0068, 0.2445, 0.644], ["O", 0.2283, 0.4077, 0.6439], ["Mg", 0.0687, 0.3704, 0.6864], ["O", 0.2825, 0.3488, 0.8904], ["O", 0.8233, 0.069, 0.6385], ["O", 0.5608, 0.5694, 0.5816], ["O", 0.3065, 0.7548, 0.4876], ["O", 0.3601, 0.7784, 0.6003], ["O", 0.6718, 0.7278, 0.4735], ["Ti", 0.0799, 0.7633, 0.9007], ["O", 0.3683, 0.3743, 0.9892], ["Mg", 0.0098, 0.0751, 0.9257], ["O", 0.5701, 0.3683, 0.8184], ["O", 0.4966, 0.1308, 0.7901], ["Ti", 0.9009, 0.1872, 0.6055], ["Mg", 0.2825, 0.5379, 0.9092], ["Ti", 0.0463, 0.7625, 0.6174], ["Mg", 0.6662, 0.1141, 0.7634], ["Mg", 0.1079, 0.0933, 0.6609], ["O", 0.9394, 0.6109, 0.6214], ["O", 0.4301, 0.4183, 0.7156], ["O", 0.0379, 0.0, 0.49], ["O", 0.1993, 0.5309, 0.9618], ["O", 0.3784, 0.3709, 0.4609], ["O", 0.7175, 0.7557, 0.9054], ["O", 0.1028, 0.7094, 0.566], ["O", 0.4721, 0.752, 0.9435], ["Ti", 0.7207, 0.3976, 0.8399], ["Mg", 0.2611, 0.5721, 0.674], ["O", 0.7019, 0.0409, 0.9516], ["O", 0.895, 0.3412, 0.864], ["O", 0.9092, 0.4538, 0.7], ["O", 0.9105, 0.1953, 0.7307], ["O", 0.5422, 0.793, 0.5462], ["Ti", 0.2501, 0.5037, 0.7726], ["Mg", 0.6445, 0.6306, 0.5255], ["O", 0.1213, 0.7823, 0.7575], ["O", 0.8652, 0.8903, 0.9811], ["O", 0.1803, 0.4824, 0.7223], ["O", 0.2296, 0.9939, 0.5523], ["O", 0.0309, 0.9871, 0.7081], ["O", 0.4537, 0.1898, 0.8751], ["Mg", 0.4916, 0.7733, 0.4827], ["Mg", 0.654, 0.1783, 0.5286], ["Mg", 0.4281, 0.1952, 0.5891], ["O", 0.2726, 0.1424, 0.6366], ["O", 0.4279, 0.9203, 0.7899], ["Mg", 0.8797, 0.3655, 0.5221], ["O", 0.5972, 0.0073, 0.8737], ["Mg", 0.2849, 0.161, 0.9049], ["O", 0.0414, 0.4056, 0.5642], ["Mg", 0.8017, 0.3438, 0.7395], ["Mg", 0.8446, 0.6236, 0.9087], ["Ti", 0.0582, 0.1723, 0.7577], ["O", 0.1252, 0.123, 0.9835], ["Mg", 0.9822, 0.4496, 0.8219], ["O", 0.6548, 0.5035, 0.7205], ["Mg", 0.5627, 0.1088, 0.6761], ["Ti", 0.507, 0.7074, 0.612], ["O", 0.977, 0.7011, 0.9487], ["O", 0.3745, 0.6195, 0.7643], ["Mg", 0.8575, 0.0478, 0.6997], ["O", 0.8695, 0.0644, 0.8824], ["O", 0.7105, 0.449, 0.6388], ["O", 0.5914, 0.7177, 0.7471], ["O", 0.778, 0.5163, 0.5469]]}, "definitions": "The barrier for holes is the channel's valence edge less the insulator's, and that for electrons is the insulator's conduction edge less the channel's. By our own rule, the glass's valence edge passes over one filled level for every 20 anions, which in oxides usually puts it 0.2 to 0.7 eV under the highest, and with nitrogen can put it further. Its conduction edge passes over up to as many empty levels that are spread over fewer than ten atoms.", "run_times": ["r²SCAN and HSE06 on the channel's crystal in our DFT code (8 atoms): 26 s on 16 vCPUs (Intel Xeon).", "melt, quench and vibrations of the glass with PET-MAD, 6 runs (120 atoms): 4,976 to 8,808 s each on 4 vCPUs (AMD EPYC).", "r²SCAN relaxation of the glass in our DFT code, 6 runs (120 atoms): 245 to 860 s each on 16 vCPUs (AMD EPYC, Intel Xeon).", "levels of the glass in our DFT code, once with HSE06 and twice with dielectric-dependent PBE0, 6 runs (120 atoms): 356 to 1,437 s each on 16 vCPUs (AMD EPYC, Intel Xeon).", "melt and quench of the insulator on the channel with PET-MAD, 10 runs (236 atoms): 998 to 1,651 s each on 16 vCPUs (AMD EPYC, Intel Xeon).", "r²SCAN relaxation of the stack in our DFT code, 10 runs (236 atoms): 162 to 454 s each on 16 vCPUs (Intel Xeon)."]}